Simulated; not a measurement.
{"formula": "Ba3Pd2Sb3", "space_group": "Cmcm", "property": "electric field gradients and quadrupole couplings", "method": {"name": "r²SCAN+rVV10", "program": "our DFT code", "known_error": "In our tests on 74 crystals, 83 quadrupole couplings of various elements lay typically 10% from the measured ones, and within 25% four times in five, though small ones can be far off."}, "notes": ["The gradients are for atoms at rest. Vzz is the tensor's principal value of largest size. A coupling is the size of eQVzz/h, for the isotope's tabulated quadrupole moment Q (Stone, IAEA, INDC(NDS)-0833, 2021). A site's number counts its element's sites in the structure's order.", "Spin–orbit coupling is left out, which can move the gradients at and beside Sb. In our tests it moved some heavy elements' by next to nothing, and Bi's in Bi₂Se₃ by over half.", "The gradient at Pd is what is left of large parts that cancel. In our repeats of gradients over 0.3 × 10²¹ V/m² that passed our other checks, our DFT code's and VASP's sizes differed by over a quarter at 3 of 36 sites of Pd and 12 of 55 of Pt."], "caution": "Some of these results are doubtful; see the notes after them.", "values": {"sites": {"Ba1": {"Vzz_1e21_V_per_m2": -7.46, "asymmetry": 0.22, "isotope": "137Ba", "quadrupole_coupling_size_MHz": 42.5, "highest_NQR_line_MHz": 21.4}, "Ba2": {"Vzz_1e21_V_per_m2": 5.95, "asymmetry": 0.05, "isotope": "137Ba", "quadrupole_coupling_size_MHz": 33.9, "highest_NQR_line_MHz": 17.0}, "Pd": {"Vzz_1e21_V_per_m2": 3.91, "asymmetry": 0.76, "isotope": "105Pd", "quadrupole_coupling_size_MHz": 62.4, "highest_NQR_line_MHz": 17.2}, "Sb1": {"Vzz_1e21_V_per_m2": 13.6, "asymmetry": 0.91, "Vzz_axis": "along c", "isotope": "121Sb", "quadrupole_coupling_size_MHz": 178, "highest_NQR_line_MHz": 47.9}, "Sb2": {"Vzz_1e21_V_per_m2": 20.1, "asymmetry": 0.96, "Vzz_axis": "at 79° to its shortest bond (to Pd)", "isotope": "121Sb", "quadrupole_coupling_size_MHz": 264, "highest_NQR_line_MHz": 70.3}}}, "structure": {"cell": {"a": 4.717, "b": 12.525, "c": 16.478}, "sites": [["Ba", "4c", 0, 0.1416, 0.25], ["Ba", "8f", 0, 0.4276, 0.1043], ["Pd", "8f", 0, 0.2758, 0.5978], ["Sb", "4c", 0, 0.8385, 0.25], ["Sb", "8f", 0, 0.1526, 0.0408]], "relaxed_in": "r²SCAN+rVV10", "starting_structure": "a calculated one from the Alexandria database"}, "ground_state": {"method": "r²SCAN+rVV10", "program": "our DFT code", "energy_above_hull_meV_per_atom": 69, "magnetic_order": "none"}, "notes_on_the_results": {"notes": ["By Löwdin's projections, Sb1's p orbital along the axis of Vzz holds 1.19 electrons, and the two across it 1.30 each on average; Sb2's p orbital along the axis of Vzz holds 1.07 electrons, and the two across it 1.24 each on average. These counts move charge from anions to cations, so they compare only between sites with like neighbours, and to about 0.03 electron. In our tests an imbalance of under 0.2 electron followed the gradient poorly.", "At Ba1, Ba2 and Pd, a coarser mesh of k-points may change the gradient by up to a quarter, or by 0.04 × 10²¹ V/m² where it is small.", "Where the asymmetry is near 1, Vzz's sign and axis say little.", "The remaining notes are on the crystal's structure and ground state.", "Another structure of this formula, one from Alexandria in space group Cmcm too but with its atoms arranged differently, lies 49 meV per atom below the crystal."]}, "run_times": {"this_property": ["Our DFT code, r²SCAN+rVV10 single point with electric field gradients, 2 runs (16 atoms): 30 s (192 k-points) and 65 s (450 k-points) on 16 vCPUs (Intel Xeon).", "Our DFT code, r²SCAN+rVV10 single point (16 atoms, 192 k-points): 37 s on 16 vCPUs (Intel Xeon).", "Together these used 35 vCPU-minutes."]}}